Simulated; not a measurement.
{"formula": "YBiIrO6", "space_group": "P-31c", "property": "refractive index and optical absorption", "method": {"name": "r²SCAN by independent particles, moved to HSE06's gap, without excitons, local fields, phonons or spin–orbit coupling", "program": "dft", "known_error": "We have no test on magnets, and in our tests on 54 other crystals with direct gaps over 1.2 eV, it missed the refractive index measured below the gap by 3% on average."}, "notes": ["Spin–orbit coupling, which is left out, may change the gap and this spectrum.", "The onsets share the error of HSE06's gap. In our one test on a magnet of a 4d or 5d metal HSE06's gap was about 2 eV wider than the measured one, and in 44 magnetic insulators of 3d metals it missed by 0.7 eV on average.", "The remaining notes are on the crystal's structure and ground state.", "The ground state's two gaps alone don't show whether spin–orbit coupling has inverted the bands.", "With spin–orbit coupling a gap in r²SCAN is usually too narrow, unless the bands are inverted, so it needn't be nearer the real one than the gap without.", "The magnetic orders were compared without spin–orbit coupling, which is strong on Ir, and can change which is lowest.", "r²SCAN can choose the wrong magnetic order, or give one to a crystal that really has none."], "caution": "Some of these results are doubtful; see the notes after them.", "structure": {"cell": {"a": 5.529, "c": 9.447}, "sites": [["Y", "2c", "1/3", "2/3", 0.25], ["Bi", "2b", 0, 0, 0], ["Ir", "2d", "2/3", "1/3", 0.25], ["O", "12i", 0.0413, 0.3787, 0.6346]], "relaxed_in": "r²SCAN", "starting_structure": "a calculated one from the Alexandria database"}, "values": {"refractive_index_at_long_wavelengths": 3.36, "electronic_permittivity": 11.3, "refractive_index_at_589_nm": 2.05, "refractive_index_at_589_nm_by_polarisation": {"across c": 2.09, "along c": 2.02}, "birefringence_at_long_wavelengths": 0.176, "birefringence_at_589_nm": 0.067, "abbe_number": null, "onset_of_direct_absorption_at_1_per_μm_eV": 1.11, "onset_above_band_gap_eV": 0.25, "onset_of_direct_absorption_at_10_per_μm_eV": 1.18, "direct_absorption_at_589_nm_per_μm": 27, "efficiency_of_an_ideal_solar_cell_0.5_μm_thick_by_direct_absorption_percent": 23.2}, "ground_state": {"method": "r²SCAN", "program": "dft", "energy_above_hull_meV_per_atom": 85, "magnetic_order": "antiferromagnetic"}, "notes_on_the_results": {"notes": ["Every transition is moved up by 0.61 eV, which makes the least direct gap 1.05 eV, as in HSE06. The band gap in HSE06 is 0.86 eV, and without phonons nothing is absorbed between the two.", "The transition across r²SCAN's least direct gap, at Γ, is forbidden or nearly so: its Kane energy 2|p|²/m is under 0.01 eV. The first transition at that point whose mean Kane energy is 1 eV or more lies 1.89 eV higher.", "The polarisations' onsets lie close together: their spread, from where one reaches 1 per μm to where all do, is 0.02 eV.", "Up to 8 eV, the mean ε₂, smoothed by 0.1 eV, has 5 peaks, of which the lowest in energy and the most prominent are 14 at 1.4 eV, 14 at 1.8 eV, 6.6 at 2.9 eV and 6.4 at 7.0 eV.", "Light of 589 nm lies above the direct gap, so the index there is the real part of a complex one, which we haven't tested and which can change fast with the wavelength. The mean index rises by 0.6189 from 656 to 486 nm, for an Abbe number of 1.7, which doesn't count, since the crystal absorbs at or near those wavelengths.", "Sunlight (AM1.5G) offers 52.2 mA/cm² above the band gap of 0.86 eV, of which a film 500 nm thick on a mirror, with no reflection at its front, absorbs 44.4 by direct transitions. With only the radiative loss of a perfect absorber with that gap, a film's efficiency would be 23.2%. That is as uncertain as the absorption near the edge.", "The shift exceeds the gap that it corrects, so the strength of the absorption near the edge is uncertain. Where that absorption is strong, the index is uncertain too, even at long wavelengths. In a magnet one shift for all transitions is crude, and those within an ion's own shell, which colour many such crystals, are missing. With Bi, spin–orbit coupling could lower the edge by anything from almost nothing to about 1.2 eV, and no value from this spectrum is corrected for that. If p, d or f levels of Bi and Ir form a band edge, spin–orbit coupling mixes them, which can brighten a weak or forbidden transition, though not one that parity forbids.", "HSE06 can hold up moments and open a false gap in a compound of a 4d or 5d metal that is really a metal, as many ruthenates and molybdates are.", "The remaining notes are on the crystal's structure and ground state.", "Without a U, the gap in r²SCAN of a compound with moments on an open d shell can be several times too narrow."]}, "run_times": {"this_property": ["HSE06 single point with band energies (18 atoms, 48 k-points, bands at 4 k-points, spin-polarised): 2.1 min on 16 vCPUs (AMD EPYC).", "PBEsol+U single point, 6 runs (18 atoms, 12 k-points, spin-polarised): 6 to 9 s each on 4 vCPUs (AMD EPYC), summing to 48 s.", "PBEsol+U search for the lowest filling of the orbitals (18 atoms, 12 k-points, spin-polarised, light settings): 5 s on 4 vCPUs (AMD EPYC).", "HSE06 single point with band energies (18 atoms, 48 k-points, bands at 4 k-points, spin-polarised): 2.9 min on 16 vCPUs (AMD EPYC).", "r²SCAN single point with independent-particle optics, 2 runs (18 atoms, 196 k-points, spin-polarised): 29 s (1 k-point for the optics, 42 empty bands) and 11 min (74 empty bands, k·p interpolation between the k-points) on 16 vCPUs (AMD EPYC).", "Together these used 4.5 vCPU-hours."]}}